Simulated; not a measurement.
{"formula": "K(H2)(SH)", "space_group": "Pmc2_1", "property": "Bader charges", "method": {"name": "r²SCAN+rVV10, with Bader's analysis of the density", "program": "our DFT code", "known_error": "In our tests on over 100 crystals, our DFT code's and VASP's mean charges of an element differed by 0.01 e in the median, and by about 0.3 e at most, in perchlorates, where our DFT code's match a calculation with all the electrons."}, "notes": ["Sites are numbered by element in the order of the structure's list, and are given only where an element's atoms differ by 0.05 e or more.", "A Bader charge is not an oxidation state: in a salt it's usually smaller, and in an alloy it also counts how the atoms share the space.", "Our own script averages the atoms' charges, and gives any maximum of the density on a bond between two like atoms of a non-metal or metalloid to those atoms.", "The remaining notes are on the crystal's structure and ground state.", "The gap in r²SCAN+rVV10 is typically 20 to 30% too narrow, by our tests."], "values": {"mean_charges_e": {"K": 0.84, "H": -0.03, "S": -0.76}, "charges_of_unlike_sites_e": {"H1": -0.06, "H2": 0.0, "H3": -0.02}, "mean_basin_volumes_Å3": {"K": 22.2, "H": 8.1, "S": 37.1}}, "structure": {"cell": {"a": 4.407, "b": 9.395, "c": 4.668}, "sites": [["K", "2a", 0, 0.1758, 0], ["H", "2b", 0.5, 0.0398, 0.3588], ["H", "2b", 0.5, 0.3898, 0.0761], ["H", "2b", 0.5, 0.4367, 0.9464], ["S", "2b", 0.5, 0.166, 0.5]], "relaxed_in": "r²SCAN+rVV10", "starting_structure": "a calculated one from the Alexandria database"}, "ground_state": {"method": "r²SCAN+rVV10", "program": "our DFT code", "energy_above_hull_meV_per_atom": 43, "magnetic_order": "none"}, "notes_on_the_results": {"notes": ["The basins leave out 13% of the cell, where the density is under 0.001 electrons per bohr³."]}, "run_times": {"this_property": ["Our DFT code, r²SCAN+rVV10 single point with Bader charges (10 atoms, 196 k-points): 16 s on 4 vCPUs (Intel Xeon)."]}}